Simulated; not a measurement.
{"formula": "Rb3TmY2O6", "space_group": "C2/m", "property": "relaxed structure and formation energy", "method": {"name": "r²SCAN", "program": "our DFT code", "known_error": "On compounds of trivalent lanthanides with 4f in the core in our tests, it missed measured volumes by 1.5% and five formation enthalpies by 0.1 eV per atom on average. Its competing phases and elements may have used any of our builds. Put on one zero, their energies agreed within 0.13 meV per atom in nine of ten, but about one magnetic run in fifty ended in another state."}, "notes": ["A learned potential took the relaxation's first steps, and DFT finished it. No distortion of lower symmetry was looked for, except any that an order of spins or orbitals brings, so the crystal may be unstable against one.", "The hull is built from a list of measured and predicted phases of these elements, in the same method. Most of those were relaxed by a learned potential and then loosely by DFT, which in a few left the potential's cell as it was.", "A label such as Rb1 counts that element's sites, in the structure's order.", "Our list of phases has no other structure of this formula, so none was compared.", "Tm is calculated as trivalent, with its 4f electrons held in the core, so their moment and levels are left out. Its PAW file is pslibrary's, regenerated with an added f projector that was set by agreement with VASP.", "Holding 4f in the core leaves false steps in formation energy from one lanthanide to the next. In our tests against measurement, and relative to La₂O₃, the sesquioxides in plain r²SCAN are bound too weakly by 0.4 eV for each Pr, 0.25 for Nd and 0.1 for Sm, and too strongly by up to 0.1 for Tb to Er and 0.2 for Tm. Gd's and Lu's, with 4f in the valence, are 0.15 and 0.2 too weak on that scale. The steps are smaller in alloys. The energy above the hull mostly cancels these steps. A frozen 4f shell overstates the lanthanides' contraction. In our r²SCAN tests against measured cells, insulators' volumes were typically 2% too large with Pr or Nd and 1 to 2% too small with Dy to Tm, against 0.5% too large with Y, La or Lu. Tm's empty 4f level may really lie below the conduction band, and narrow the gap.", "The gap in r²SCAN is usually too narrow, unless a real 4f level lies inside it."], "values": {"formation_energy_eV_per_atom": -2.981, "energy_above_hull_meV_per_atom": 2, "band_gap_eV": 4.15, "gap_is_direct": false, "least_direct_gap_eV": 4.23, "density_g_per_cm3": 5.75, "volume_Å3_per_atom": 16.84, "magnetic_order_without_4f_moments": "none", "dimensions_of_bonding": 3, "is_polar": false, "nearest_neighbours_Å": {"Tm–O": 2.27, "Y–O": 2.31, "Rb–O": 2.9}, "neighbours": {"Rb1": "6 O (4 at 2.90 and 2 at 2.93 Å)", "Rb2": "6 O (4 at 2.90 and 2 at 2.93 Å)", "Tm": "6 O at 2.27 Å [TmO₆ octahedron, angles 83 to 97°]", "Y": "6 O at 2.31 Å [YO₆ octahedron, angles 81 to 98°]", "O1": "1 Tm at 2.27 Å, 2 Y at 2.31 Å and 3 Rb (2 at 2.90 and 1 at 2.93 Å)", "O2": "1 Tm at 2.27 Å, 2 Y at 2.31 Å and 3 Rb (2 at 2.90 and 1 at 2.93 Å)"}, "shortest_distances_of_other_pairs_Å": {"Rb–Rb": 3.45, "Tm–Y": 3.46, "Y–Y": 3.46, "Rb–Tm": 3.81, "Rb–Y": 3.81}, "lowest_mixture_of_other_formulas": [{"formula": "RbYO2", "space_group": "P6_3/mmc", "share_of_atoms": 0.667, "formation_energy_eV_per_atom": -2.957, "structure_is_by_analogy": true}, {"formula": "RbTmO2", "space_group": "R-3m", "share_of_atoms": 0.333, "formation_energy_eV_per_atom": -3.037, "structure_is_from": "the Materials Project"}], "energy_above_that_mixture_meV_per_atom": 2}, "structure": {"cell": {"a": 5.991, "b": 10.376, "c": 6.8, "beta": 107.08}, "sites": [["Rb", "2a", 0, 0, 0], ["Rb", "4g", 0, 0.3337, 0], ["Tm", "2d", 0, 0.5, 0.5], ["Y", "4h", 0, 0.1667, 0.5], ["O", "4i", 0.2296, 0, 0.6749], ["O", "8j", 0.2226, 0.3357, 0.6748]], "relaxed_in": "r²SCAN", "before_relaxation": {"source": "a calculated one from the Alexandria database", "space_group": "C2/m", "cell": {"a": 6.056, "b": 10.489, "c": 6.861, "beta": 107.11}, "sites": [["Rb", "2a", 0, 0, 0], ["Rb", "4g", 0, 0.3335, 0], ["Tm", "2d", 0, 0.5, 0.5], ["Y", "4h", 0, 0.1667, 0.5], ["O", "4i", 0.2298, 0, 0.675], ["O", "8j", 0.2226, 0.3357, 0.6749]]}}, "notes_on_the_results": {"notes": ["Through its 6 O, Tm shares edges with 6 Y. Through its 6 O, Y shares edges with 3 Tm and 3 Y. That count leaves out Rb.", "The formation energy is relative to bcc Rb, hcp Tm (taken without spin, though weak 5d moments would lower that metal by about 25 meV per atom in r²SCAN with 4f frozen), hcp Y (ferromagnetic in r²SCAN, unlike the real metal; the moments lower that metal by about 40 meV per Y atom) and O₂ molecules.", "No moments survive from a start with parallel spins.", "The band gap is indirect, from Γ to the zone-boundary point k = (0, 1, 0). The least direct gap lies at a point near k = (0.5, 0.41, −0.5). Here k is in the reciprocal axes of the conventional cell."]}, "run_times": {"relaxation_and_ground_state": ["The learned potential PET-OMat, first guess at the structure, which DFT may not use (12 atoms): 8 s on 4 vCPUs (AMD EPYC).", "Our DFT code, r²SCAN single point, 2 runs (12 atoms): 14 s (48 k-points, spin-polarised) and 19 s (200 k-points) on 4 vCPUs (Intel Xeon).", "Our DFT code, r²SCAN relaxation (12 atoms, 48 k-points, 6 steps): 33 s on 4 vCPUs (Intel Xeon).", "Our DFT code, r²SCAN single point with band energies, 2 runs (12 atoms, 48 k-points): 5 s (bands at 106 k-points) and 7 s (bands at 118 k-points) on 16 vCPUs (Intel Xeon).", "Our DFT code, r²SCAN single point with band energies (12 atoms, 48 k-points, bands at 51 k-points): 30 s on 4 vCPUs (AMD EPYC).", "Together these used 10 vCPU-minutes."]}}